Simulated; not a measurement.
{"formula": "Cs8HfMo6O24", "space_group": "C2/m", "property": "Bader charges", "method": {"name": "r²SCAN, with Bader's analysis of the density", "program": "our DFT code", "known_error": "In our tests on over 100 crystals, our DFT code's and VASP's mean charges of an element differed by 0.01 e in the median, and by about 0.3 e at most, in perchlorates, where our DFT code's match a calculation with all the electrons."}, "notes": ["Sites are numbered by element in the order of the structure's list, and are given only where an element's atoms differ by 0.05 e or more.", "A Bader charge is not an oxidation state: in a salt it's usually smaller, and in an alloy it also counts how the atoms share the space.", "Our own script averages the atoms' charges, and gives any maximum of the density on a bond between two like atoms of a non-metal or metalloid to those atoms.", "The values leave out spin–orbit coupling.", "The remaining notes are on the crystal's structure and ground state.", "In a wide-gap oxide of Ti, V, Nb, Ta, Mo or W, the gap in r²SCAN is typically 0 to 15% below the measured edge of absorption, by our tests."], "structure": {"cell": {"a": 10.402, "b": 19.479, "c": 8.347, "beta": 108.91}, "sites": [["Cs", "4g", 0, 0.3357, 0], ["Cs", "4i", 0.2121, 0, 0.1489], ["Cs", "8j", 0.1916, 0.3268, 0.6111], ["Hf", "2c", 0, 0, 0.5], ["Mo", "4i", 0.379, 0, 0.7036], ["Mo", "8j", 0.1011, 0.1535, 0.7815], ["O", "4i", 0.2095, 0, 0.5386], ["O", "4i", 0.3528, 0, 0.899], ["O", "8j", 0.0096, 0.2238, 0.2742], ["O", "8j", 0.0141, 0.0741, 0.6849], ["O", "8j", 0.0256, 0.4277, 0.3126], ["O", "8j", 0.1691, 0.1453, 0.0022], ["O", "8j", 0.2341, 0.171, 0.7039]], "relaxed_in": "r²SCAN", "starting_structure": "a calculated one from the Materials Cloud three-dimensional crystals database, as copied in the data set Massive Atomic Diversity"}, "values": {"mean_charges_e": {"Cs": 0.9, "Hf": 2.79, "Mo": 2.68, "O": -1.09}, "charges_of_unlike_sites_e": {"O1": -1.22, "O2": -1.02, "O3": -1.05, "O4": -1.21, "O5": -1.05, "O6": -1.06, "O7": -1.03}, "mean_basin_volumes_Å3": {"Cs": 34.6, "Hf": 10.2, "Mo": 11.4, "O": 18.5}}, "ground_state": {"method": "r²SCAN", "program": "our DFT code", "energy_above_hull_meV_per_atom": 0, "magnetic_order": "none"}, "run_times": {"this_property": ["Our DFT code, r²SCAN single point with Bader charges (39 atoms, 48 k-points): 33 s on 16 vCPUs (AMD EPYC)."]}}